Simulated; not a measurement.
{"formula": "La2IrPdC", "space_group": "P4/mmm", "property": "Mössbauer parameters", "of": {"nucleus": "193Ir"}, "method": {"name": "r²SCAN", "program": "dft", "known_error": "These runs use's own PAW data, which differ from the ground state's."}, "notes": ["Spin–orbit coupling is left out, which can move the gradients at and beside Ir. In our tests it moved some heavy elements' by next to nothing, and Bi's in Bi₂Se₃ by over half."], "structure": {"cell": {"a": 5.336, "c": 3.834}, "sites": [["La", "2e", 0, 0.5, 0.5], ["Ir", "1a", 0, 0, 0], ["Pd", "1c", 0.5, 0.5, 0], ["C", "1b", 0, 0, 0.5]], "relaxed_in": "r²SCAN", "starting_structure": "a calculated one from the Alexandria database"}, "values": {"sites": {"Ir": {"isomer_shift_mm_per_s": 1.85, "quadrupole_splitting_mm_per_s": -12.12, "Vzz_1e21_V_per_m2": -78.6, "asymmetry": 0, "Vzz_axis": "along c (towards a neighbouring C)"}}}, "ground_state": {"method": "r²SCAN", "program": "dft", "energy_above_hull_meV_per_atom": 31, "magnetic_order": "none"}, "notes_on_the_results": {"notes": ["The parameters are for atoms at rest. Velocities are for the γ ray of 73 keV. The splitting has the sign of eQVzz, for the ground level's tabulated quadrupole moment Q of +751 mb (Stone, IAEA, INDC(NDS)-0833, 2021).", "By Löwdin's projections in the DFT code, Ir's d orbitals hold 7.75 electrons, and dxy + dx²−y² − (dxz + dyz)/2 − dz² is +0.62, with z along the axis of Vzz. These counts move charge from anions to cations, so they compare only between sites with like neighbours, and to about 0.03 electron. A positive imbalance makes Vzz more positive, but uneven p orbitals, which aren't counted, often outweigh it.", "The isomer shift is against Ir metal, from the density at the nucleus by a straight line that is fitted to the measured shifts of 7 sites. So few sites make the known error itself unsure, and five of them are complex ions, which we calculated in salts of our own choice."]}, "run_times": {"this_property": ["r²SCAN single point with electric field gradients (5 atoms, 3,630 k-points): 33 s on 4 vCPUs (Intel Xeon).", "r²SCAN single point with electric field gradients on a coarser k-mesh as a check (5 atoms, 1,764 k-points): 42 s on 4 vCPUs (Intel Xeon).", "r²SCAN single point (5 atoms, 784 k-points): 11 s on 4 vCPUs (AMD EPYC).", "Together these used 5.7 vCPU-minutes."]}}